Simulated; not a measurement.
{"formula": "VPt6Sb", "space_group": "P4/mmm", "property": "orbital make-up of the electronic states", "method": {"name": "r²SCAN, with Löwdin's projections of the states", "program": "our DFT code", "known_error": "In our tests on 61 crystals, our DFT code and VASP agreed within 0.05 eV on a centre and 1 point on a share nine times in ten, but another choice of orbitals often changes a share by 10 to 60% of itself, and typically moves a centre by 0.1 eV, or by 0.3 for an early metal's d and 0.7 for a metal's p."}, "notes": ["Our DFT code projects the states on free atoms' orbitals, made orthogonal by Löwdin's method, and our own script averages over energy, so counts and shares are approximate.", "A shell's centre is the mean energy of the middle 80% of its filled states, over all its element's atoms, and its marks are the means around their 10% and 90% points. Its count includes its share of the bonds, so a formally empty shell has one too.", "Energies are from the Fermi level, and states are counted down to −12 eV, or −17 for V 3d, Sb 5s and Sb 5p. A shell may have gaps between its marks, so its centre is a mean and needn't be a level. Weight in a distant band can pull a mark far out, and the centre too.", "Densities of states are of both spins, and are converged to about 5%, except beside narrow peaks and in dips. Those at the Fermi level are averaged over about 0.1 eV, so beside a steep edge they take in its tail.", "The rest of the states lies in shells that aren't named, such as most elements' outer s, or in no orbital, as between the atoms. Most metals' empty p shells aren't projected on, so their neighbours' counts and shares take in part of that weight.", "These states are calculated without spin–orbit coupling, which would split Pt 5d and Sb 5p.", "The remaining notes are on the crystal's structure and ground state.", "r²SCAN can give a metal moments that are too large, or that the real one lacks, and can choose the wrong order."], "values": {"filled_shells": {"V 3d": {"electrons_per_atom": 3.7, "centre_eV": -2.26, "lower_mark_eV": -5.6, "upper_mark_eV": -0.3}, "Pt 5d": {"electrons_per_atom": 9.0, "centre_eV": -3.73, "lower_mark_eV": -6.2, "upper_mark_eV": -1.3}, "Sb 5s": {"electrons_per_atom": 1.7, "centre_eV": -10.51, "lower_mark_eV": -12.7, "upper_mark_eV": -2.3}, "Sb 5p": {"electrons_per_atom": 3.1, "centre_eV": -5.88, "lower_mark_eV": -8.2, "upper_mark_eV": -1.8}}, "states_at_the_fermi_level_per_eV_per_atom": 0.68, "mean_states_per_eV_per_atom_in_ranges_from_the_fermi_level": {"−1.5 to 0 eV": 0.69, "−0.3 to 0 eV": 0.8, "0 to 0.3 eV": 0.6, "0 to 1.5 eV": 0.66}, "shares_at_the_fermi_level_percent": {"Pt 5d": 66, "V 3d": 23, "Sb 5p": 6, "Sb 5s": 1, "the rest": 4}, "states_at_the_fermi_level_per_eV_per_atom_of_its_element": {"V 3d": 1.26, "Pt 5d": 0.6, "Sb 5s": 0.041, "Sb 5p": 0.35}}, "structure": {"cell": {"a": 3.965, "c": 8.019}, "sites": [["V", "1a", 0, 0, 0], ["Pt", "1c", 0.5, 0.5, 0], ["Pt", "1d", 0.5, 0.5, 0.5], ["Pt", "4i", 0, 0.5, 0.2377], ["Sb", "1b", 0, 0, 0.5]], "relaxed_in": "r²SCAN", "starting_structure": "a calculated one from the Alexandria database"}, "ground_state": {"method": "r²SCAN", "program": "our DFT code", "energy_above_hull_meV_per_atom": 72, "magnetic_order": "ferromagnetic"}, "notes_on_the_results": {"notes": ["Within 1.5 eV of the Fermi level the density of states, per eV and atom and averaged over about 0.1 eV, is highest (0.89) at −0.30 eV. Within 1.5 eV of the Fermi level it is lowest (0.49) at +1.30 eV."]}, "run_times": {"this_property": ["Our DFT code, r²SCAN single point with density of states (8 atoms, 405 k-points, 2,312-point k-mesh for the density of states, spin-polarised): 2.2 min on 16 vCPUs (Intel Xeon)."]}}